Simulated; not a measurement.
{"formula": "Hf4FeN2", "space_group": "Cmcm", "property": "relaxed structure and formation energy", "method": {"name": "r²SCAN", "program": "dft", "known_error": "On magnetic metals in our tests, it missed measured formation enthalpies by 0.08 eV per atom and volumes by 2% on average. Its competing phases and elements may have used any of our builds. Put on one zero, their energies agreed within 0.13 meV per atom in nine of ten, but about one magnetic run in fifty ended in another state."}, "notes": ["A learned potential took the relaxation's first steps, and DFT finished it. No distortion of lower symmetry was looked for, except any that an order of spins or orbitals brings, so the crystal may be unstable against one.", "The values with spin–orbit coupling rest on a further run, with no atom moved and the spins started along c. All the others leave it out.", "The hull is built from a list of measured and predicted phases of these elements, in the same method. Most of those were relaxed by a learned potential and then loosely by DFT, which in a few left the potential's cell as it was.", "In our tests the cohesive energies of 22 transition metals missed by 0.4 eV per atom on average, and a compound carries its elements' errors in proportion.", "The states at the Fermi level are averaged over about 0.1 eV.", "A label such as Hf1 counts that element's sites, in the structure's order.", "Our list of phases has no other structure of this formula, so none was compared.", "r²SCAN can give a metal moments that are too large, or that the real one lacks, and can choose the wrong order."], "caution": "Some of these results are doubtful; see the notes after them.", "values": {"formation_energy_eV_per_atom": -1.184, "energy_above_hull_meV_per_atom": 29, "cohesive_energy_eV_per_atom": 6.85, "band_gap_eV": 0.0, "states_at_fermi_level_per_eV_per_atom": 0.38, "unenhanced_sommerfeld_coefficient_mJ_per_K2_per_mol_of_atoms": 0.89, "density_g_per_cm3": 13.09, "volume_Å3_per_atom": 14.46, "magnetic_order": "antiferromagnetic", "kind_of_order_is_decided_in_this_method": false, "net_moment_μB_per_formula_unit": 0.0, "formation_energy_with_spin_orbit_eV_per_atom": -1.185, "band_gap_with_spin_orbit_eV": 0.0, "states_at_fermi_level_with_spin_orbit_per_eV_per_atom": 0.38, "dimensions_of_bonding": 3, "is_polar": false, "nearest_neighbours_Å": {"Hf–N": 2.22, "Hf–Fe": 2.53}, "neighbours": {"Hf1": "4 N at 2.28 Å, 2 Fe at 3.10 Å and 12 Hf at 3.22 to 3.37 Å", "Hf2": "2 N at 2.32 Å, 2 Fe at 2.53 Å and 10 Hf (4 at 3.15, 2 at 3.24 and 4 at 3.37 Å)", "Hf3": "3 N (1 at 2.22 and 2 at 2.30 Å), 2 Fe at 2.60 Å and 10 Hf at 3.10 to 3.25 Å", "Fe": "8 Hf (2 at 2.53, 4 at 2.60 and 2 at 3.10 Å)", "N": "6 Hf at 2.22 to 2.32 Å [NHf₆ octahedron, angles 86 to 95°]"}, "shortest_distances_of_other_pairs_Å": {"Fe–Fe": 3.24}, "lowest_mixture_of_other_formulas": [{"formula": "Hf3N2", "space_group": "R-3m", "share_of_atoms": 0.595, "formation_energy_eV_per_atom": -1.608, "structure_is_from": "the Materials Project"}, {"formula": "HfFe2", "space_group": "Fd-3m", "share_of_atoms": 0.214, "formation_energy_eV_per_atom": -0.256, "structure_is_from": "the Materials Project"}, {"formula": "Hf3N", "space_group": "P6_322", "share_of_atoms": 0.191, "formation_energy_eV_per_atom": -1.051, "structure_is_from": "Alexandria"}], "energy_above_that_mixture_meV_per_atom": 29}, "structure": {"cell": {"a": 3.241, "b": 10.899, "c": 11.458}, "sites": [["Hf", "4a", 0, 0, 0], ["Hf", "4c", 0, 0.4315, 0.25], ["Hf", "8f", 0, 0.2707, 0.6135], ["Fe", "4c", 0, 0.1097, 0.25], ["N", "8f", 0, 0.3665, 0.0574]], "relaxed_in": "r²SCAN", "before_relaxation": {"source": "a calculated one from the Alexandria database", "space_group": "Cmcm", "cell": {"a": 3.229, "b": 10.92, "c": 11.531}, "sites": [["Hf", "4a", 0, 0, 0], ["Hf", "4c", 0, 0.4333, 0.25], ["Hf", "8f", 0, 0.2708, 0.6123], ["Fe", "4c", 0, 0.1102, 0.25], ["N", "8f", 0, 0.3664, 0.0585]]}}, "notes_on_the_results": {"notes": ["Through its 4 N, Hf1 shares edges with 4 Hf, and corners with 12 Hf (Hf–N–Hf 93 to 179°). Through its 2 N, Hf2 shares corners with 10 Hf (Hf–N–Hf 86 to 170°). Through its 3 N, Hf3 shares edges with 3 Hf, and corners with 9 Hf (Hf–N–Hf 86 to 179°). That count leaves out Fe.", "The formation energy is relative to hcp Hf, ferromagnetic bcc Fe and N₂ molecules.", "The relaxed crystal is itself among the listed phases, one from Alexandria.", "The magnetic order is undecided, since the lowest states are too close to rank with confidence."]}, "run_times": {"relaxation_and_ground_state": ["The learned potential PET-OMat, first guess at the structure, which DFT may not use (14 atoms): 10 s on 4 vCPUs (AMD EPYC).", "r²SCAN single point, 15 runs: from 24 s (14 atoms, 240 k-points, light settings) to 5.1 min (28 atoms, 288 k-points, spin-polarised) on 4 vCPUs, summing to 29 min.", "r²SCAN single point, 4 runs (spin-polarised): from 5 s (28 atoms, 96 k-points, light settings) to 19 s (56 atoms, 140 k-points) on one H100 GPU, summing to 34 s.", "r²SCAN single point, 7 runs (spin-polarised): from 16 s (14 atoms, 300 k-points, light settings) to 6.5 min (56 atoms, 60 k-points, light settings) on 16 vCPUs, summing to 11 min.", "r²SCAN relaxation, 2 runs (14 atoms, spin-polarised): 6 s (576 k-points, 4 steps) and 6 s (192 k-points, 6 steps) on one H100 GPU.", "r²SCAN relaxation, 3 runs (spin-polarised): from 35 s (14 atoms, 450 k-points, 4 steps) to 7.1 min (56 atoms, 48 k-points, 6 steps) on 16 vCPUs, summing to 11 min.", "r²SCAN single point with band energies (28 atoms, 288 k-points, bands at 138 k-points, spin-polarised): 3.5 min on 16 vCPUs (Intel Xeon 6975P-C).", "r²SCAN single point with density of states (28 atoms, 48 k-points, 384-point k-mesh for the density of states, spin-polarised): 6 s on one H100 GPU.", "r²SCAN+SOC single point with density of states (28 atoms, 48 k-points, 384-point k-mesh for the density of states): 3.4 min on 16 vCPUs (AMD EPYC).", "Together these used 9.8 vCPU-hours and 53 s of an H100."]}}